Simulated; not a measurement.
{"formula": "Ta2Sn", "space_group": "I4/mmm", "property": "optical response and colour of a metal", "method": {"name": "r²SCAN", "program": "dft", "known_error": "In our tests on 21 metals, its reflectance near 633 nm missed the measured one by 4 percentage points in the median, but by 19 to 28 in copper, TiN and AuAl₂, and in an earlier test by 38 in VN."}, "notes": ["The spectrum is that of independent particles, without local fields or spin–orbit coupling. The free electrons' damping isn't calculated, but taken as 0.1 eV. The transitions between bands are smeared by 0.1 eV, and their lifetimes, which would smooth peaks and dips, are left out.", "A reflectance is a flat surface's at normal incidence, and the colour is that of its mirror reflection in daylight. They and ε are means over polarisations. The film is free-standing and has that mean ε, and the sunlight is AM1.5G. The sphere is far smaller than the wavelength, and a value for a range is a mean over photon energy.", "The lowest plasmon is taken as the first energy at which ε₁ rises through zero with an ε₂ under 2, or under 5 if that zero is sharp. The strongest peak of energy loss can lie far higher. Over 8 eV ε₁ often grazes zero, so the plasmon can be many eV wide, and another zero could have counted. Its energy hasn't been tested against measurement.", "The remaining notes are on the crystal's structure and ground state.", "r²SCAN puts grey tin, the reference for Sn, about 0.1 eV per atom too far below white tin, the metal (against the real difference in Mehl et al., arXiv:2010.07168). So a metal's formation energy can be about 0.1 eV too high for each Sn atom, as our fit to measured intermetallics also finds, with a wide scatter. That changes its energy above the hull only where elemental Sn is a competing phase."], "values": {"unscreened_plasma_energy_of_free_electrons_eV": 4.35, "least_unscreened_plasma_energy_over_polarisations_eV": 4.13, "polarisation_of_plasmon_and_onset": "along c", "lowest_plasmon_eV": 19.72, "interband_onset_eV": 0.35, "reflectance_percent": {"450 nm": 50, "550 nm": 51, "633 nm": 53, "650 nm": 53}, "permittivity_at_633_nm": {"ε1": 7.0, "ε2": 23}, "interband_ε2": {"0.5 eV": 7.1, "0.75 eV": 32, "1 eV": 31, "1.25 eV": 33, "1.5 eV": 25, "2 eV": 23, "3 eV": 16, "5 eV": 16}, "colour_CIELAB": {"L*": 77, "a*": 0, "b*": 2, "C*": 2}, "sunlight_absorbed_by_an_opaque_piece_percent": 46, "daylight_through_a_10_nm_film_percent": 20, "width_of_hyperbolic_range_eV": 0.0, "absorption_of_a_small_sphere_in_water_um2_per_um3": {"400 to 700 nm": 11, "700 to 1350 nm": 4.4}, "mean_interband_ε2_from_800_to_2500_nm": 29}, "structure": {"cell": {"a": 3.544, "c": 9.063}, "sites": [["Ta", "4e", 0, 0, 0.3267], ["Sn", "2a", 0, 0, 0]], "relaxed_in": "r²SCAN", "starting_structure": "a calculated one from the Alexandria database"}, "ground_state": {"method": "r²SCAN", "program": "dft", "energy_above_hull_meV_per_atom": 41, "magnetic_order": "none"}, "notes_on_the_results": {"notes": ["The free electrons' plasma energy is 4.35 eV (4.1 across c and 4.8 along c). The plasmon is given for light polarised along c, where the crystal conducts best. That polarisation's ε₁ first rises through zero at 0.73 eV, but with an ε₂ of 18 that is too damped to count as a plasmon. The lowest zero that is sharp, or has little loss, is the plasmon at 19.72 eV.", "Up to 8 eV, the mean ε₂ of the transitions between bands has local peaks of 34 at 1.2 eV, 20 at 3.9 eV and 17 at 5.1 eV. For light polarised along c, the ε₂ of the transitions between bands first reaches 1 at 0.35 eV. A clear window, in which it stays under 1 just above the plasmon, is looked for only where the plasmon lies under 5 eV.", "The absorption of a small sphere of it in water has no strong, clear peak between 0.5 and 5 eV, but rises to 32 μm² per μm³ by 5 eV. The sphere's plasmon needs ε₁ near −3.5 and a small ε₂.", "From 0.51 eV to 0.73 eV, ε₁ is negative for one polarisation and positive for another, and that is the widest of several such stretches. But to count as hyperbolic it has to be larger in size than ε₂ in both, and no such range is 0.05 eV wide. Within that stretch it comes nearest at 0.57 eV, where ε is 18 + 33i across c and −27 + 17i along c."]}, "run_times": {"this_property": ["r²SCAN single point with independent-particle optics (3 atoms, 1,125 k-points, 49 bands, k·p interpolation between the k-points): 35 s on 4 vCPUs (AMD EPYC)."]}}